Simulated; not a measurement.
{"formula": "Ba2CuTeO6", "space_group": "P-1", "property": "the electronic and static permittivities, Born charges and optical vibrations at Γ", "method": {"name": "the dielectric response, starting from the crystal as relaxed in HSEsol", "program": "Our DFT code and perhaps", "run_in": "HSEsol", "as_run": ["Our DFT code calculated the response to a field by perturbation theory in HSEsol, for the relaxed crystal, in its magnetic order."], "by_quantity": ["birefringence: HSEsol, of the electrons alone, at long wavelengths; in size", "refractive index: HSEsol, of the electrons alone, at long wavelengths"], "in_general": "Perturbation theory gives the electronic permittivity and, except in most magnets, the Born charges. Where it can't take the ground state's functional, another stands in. Harmonic vibrations give the ions' part. Against measurements, r²SCAN's electronic permittivity was typically 5% off (HSE06's 2%), at worst 31% high or 66% low, and the top frequency 3%. Across 120 crystals, r²SCAN's static permittivity was typically 4% off below 20, and 21% above. Our DFT code gives the electrons' response and force constants. A repeat uses VASP. Our own scripts take slopes where runs give only forces or Berry phases, impose symmetry and sum rules, find the modes, and apply Gonze and Lee's formulas."}, "values": {"electronic_permittivity": 3.95, "static_permittivity": null, "refractive_index": 1.986, "birefringence": 0.087, "lowest_optical_vibration_at_Γ_in_cm⁻¹": null, "highest_vibration_at_Γ_without_the_longitudinal_shift_in_cm⁻¹": null, "highest_vibration_at_Γ_with_the_longitudinal_shift_in_cm⁻¹": null}, "structure": {"cell": {"a": 5.657, "b": 5.814, "c": 10.005, "alpha": 74.08, "beta": 88.52, "gamma": 61.03}, "sites": [["Ba", "2i", 0.1285, 0.7392, 0.3795], ["Ba", "2i", 0.293, 0.4349, 0.8493], ["Cu", "2i", 0.3946, 0.1868, 0.2144], ["Te", "1a", 0, 0, 0], ["Te", "1f", 0.5, 0, 0.5], ["O", "2i", 0.1497, 0.6426, 0.1289], ["O", "2i", 0.1592, 0.1003, 0.125], ["O", "2i", 0.1661, 0.2004, 0.3763], ["O", "2i", 0.3308, 0.8754, 0.9132], ["O", "2i", 0.3717, 0.2731, 0.5952], ["O", "2i", 0.3802, 0.795, 0.6418]], "relaxed_in": "HSEsol", "starting_structure": "a calculated one from the Open Quantum Materials Database"}, "notes_on_the_results": {"notes": ["Our DFT code calculated the response to a field by perturbation theory in HSEsol, for the relaxed crystal, in its magnetic order.", "Electronic permittivity ε∞, with the ions held: principal values of 3.78, 3.93 and 4.13, with a mean of 3.95. Well below the gap and above the vibrations, the mean gives a refractive index of 1.986, and the birefringence is 0.087.", "Born charges in e, as means over directions, with their range over an element's sites: Ba +2.78 to +2.88, Cu +2.13, Te +4.70 to +5.47, O −2.25 to −2.03.", "The run for the vibrations at Γ was stopped at our time limit, so neither they nor the static permittivity are given."]}, "run_times": {"this_calculation": ["Our DFT code, HSEsol DFPT Γ-point phonons with their ground state, unfinished (40 atoms, 12 k-points, spin-polarised): 13 h on 32 vCPUs (Intel Xeon).", "Our DFT code, HSEsol single point (40 atoms, 16 k-points, spin-polarised): 27 min on 16 vCPUs (AMD EPYC).", "Our DFT code, HSEsol DFPT permittivity and Born charges with their ground state (40 atoms, 16 k-points, spin-polarised): 78 min on 32 vCPUs (Intel Xeon).", "Together these used 464 vCPU-hours."]}}